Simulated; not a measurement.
{"formula": "AgC5O3NH4S", "space_group": "C2", "property": "surface energy and band edges", "of": {"face": "(1 1 0)", "terminations": ["H, with O (out of COH) at 0.28 Å, O at 0.45 Å, H at 0.67 Å, C at 0.87 Å, S at 1.14 Å, C (out of CH) at 1.25 Å and CH at 1.65 Å beneath it as cut", "O, with H (out of CH) at 0.23 Å, CH (out of COH) at 1.24 Å, S at 1.43 Å and O at 1.71 Å beneath it as cut"]}, "method": {"name": "r²SCAN+rVV10 on a slab", "program": "dft"}, "notes": ["The cut isn't flat, but goes round some atoms.", "The cut breaks 3.2 Ag–O (2.34 to 2.40 Å) bonds per nm², besides 3.2 Ag–O (2.95 to 3.04 Å) contacts, for the two new faces together.", "The slab's two sides differ, so its energy and stress are their means, and any pair of numbers is in the order of the terminations.", "The slab is bare and stoichiometric. A learned potential (PET-OMat) chose its cut.", "The remaining notes are on the crystal's structure and ground state.", "r²SCAN+rVV10 puts Cu's and Ag's filled d levels too high, so such a compound's gap is typically 0.6 to 1.1 eV too narrow, and can close."], "caution": "Some of these results are doubtful; see the notes after them.", "values": {"mean_surface_energy_J_per_m2": null, "ionisation_energy_eV": null, "electron_affinity_eV": null}, "structure": {"cell": {"a": 14.829, "b": 5.332, "c": 7.956, "beta": 95.23}, "sites": [["Ag", "2a", 0, 0, 0], ["Ag", "2b", 0, 0.1071, 0.5], ["C", "4c", 0.1434, 0.2584, 0.2575], ["C", "4c", 0.165, 0.8707, 0.3848], ["C", "4c", 0.2174, 0.5429, 0.7646], ["C", "4c", 0.2278, 0.2491, 0.1952], ["C", "4c", 0.2498, 0.3485, 0.6707], ["O", "4c", 0.0474, 0.6415, 0.6889], ["O", "4c", 0.0889, 0.2583, 0.8448], ["O", "4c", 0.1078, 0.6678, 0.9853], ["N", "4c", 0.1132, 0.075, 0.3532], ["H", "4c", 0.0988, 0.4172, 0.2314], ["H", "4c", 0.1358, 0.7252, 0.4582], ["H", "4c", 0.2092, 0.1828, 0.6425], ["H", "4c", 0.2499, 0.9005, 0.8817], ["S", "4c", 0.105, 0.528, 0.8264]], "relaxed_in": "r²SCAN+rVV10", "starting_structure": "a measured one from the Crystallography Open Database", "slab": {"atoms": 120, "thickness_A": 20.1, "surface_cell": {"a": 7.88, "b": 7.96, "gamma": 94.9}}}, "ground_state": {"method": "r²SCAN+rVV10", "program": "dft", "energy_above_hull_meV_per_atom": 286, "magnetic_order": "none"}, "notes_on_the_results": {"notes": ["As cut, the slab has an electric field inside, from a polar cut or from charge that passes between its sides, and it wasn't relaxed. Another termination of this face needn't have one. Such a field tilts a slab's levels, and makes its energy depend on its thickness. So its figures are unreliable, and none is given as a value."], "on_the_method": {"known_error": "None applies, since it gives no value."}}, "run_times": {"this_property": ["The learned potential PET-OMat, first guess at the structure, which DFT may not use (30 atoms): 18 s on 4 vCPUs (AMD EPYC).", "The learned potential PET-OMat, screening and relaxations of candidate slabs, 5 runs: from 4.5 min (at most 128 atoms, 1 face) to 17 min (at most 128 atoms, 13 faces) on 16 vCPUs (AMD EPYC), summing to 44 min.", "r²SCAN+rVV10 relaxation in a fixed cell, 4 runs (cell with vacuum): from 73 s (120 atoms, 4 k-points, 12 steps) to 2.2 min (120 atoms, 6 k-points, 16 steps) on 16 vCPUs (AMD EPYC), summing to 7.2 min.", "r²SCAN+rVV10 single point, 17 runs: from 11 s (30 atoms, 64 k-points) to 3.0 min (90 atoms, 77 k-points, cell with vacuum) on 16 vCPUs (AMD EPYC), summing to 14 min.", "r²SCAN+rVV10 single point with band energies, 2 runs: 8 s (30 atoms, 36 k-points, bands at 1 k-point) and 3.3 min (180 atoms, 8 k-points, bands at 18 k-points, cell with vacuum) on 16 vCPUs (AMD EPYC).", "r²SCAN+rVV10 single point with band energies (30 atoms, 30 k-points, bands at 1 k-point): 20 s on 4 vCPUs (AMD EPYC).", "HSE06 single point with band energies (30 atoms, 36 k-points, bands at 3 k-points): 51 s on 16 vCPUs (AMD EPYC).", "HSE06 single point (120 atoms, 3 k-points, cell with vacuum): 2.2 min on 16 vCPUs (AMD EPYC).", "Together these used 19 vCPU-hours.", "These runs were for 6 cuts of its faces together."]}}